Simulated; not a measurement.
{"material": "InBi on InAlP₂(001)", "family": "metallic compounds on III–V and II–VI semiconductors", "design": {"semiconductor": "InAlP2", "face": "(001)", "contact": "InBi"}, "name": "InBi on InAlP₂(001)", "semiconductor": "InAlP2", "semiconductor_face": "(001)", "contact": "InBi", "contact_structure": "relaxed from COD 9008957", "contact_space_group": "P4/nmm", "spin": "none, so any magnetic order is left out", "terminating_element": null, "segregated_element": null, "method": "Periodic cells of alternating semiconductor and contact, each with two interfaces and its own orientation of the contact, which takes the strain. The learned potential PET-MAD chose each cell's endings and arrangement. Our DFT code then relaxed all but the semiconductor's middle in r²SCAN (PAW, 480 eV). A barrier joins r²SCAN's Fermi level to the bulk's HSE06 band edges through the electrostatic potential in that middle, with spin–orbit coupling in the valence edge. It and the interface energy are means of the cell's two interfaces. The interface energy is against the bulk semiconductor and the strained contact, whose strain energy is the learned potential's, at the chemical potentials given, which are in the middle of any range that is left free, and against the pure element for any added atoms. That with no reservoir has each cell at the potentials that favour it least, of those that the two crystals allow with the difference between the two mixed elements held as given. A relaxation has settled once its forces are under 0.12 eV/Å and the next step promises under 0.03 eV, or once they are under 0.35 eV/Å and two steps have gained under 0.03 eV.", "check_against_measurements": {"summary": "This method failed its comparison with measurements on such contacts. Against 47 published barriers of cleanly laid contacts on III–V crystals, nearly all pure metals and two on an antimony-covered face, it was 0.30 eV off (root mean square), and 0.19 eV too low on average. The difference between two contacts on one crystal was 0.22 eV off, which is worse than the 0.17 eV of predicting none, though the difference between two semiconductors under one metal did beat that. These compounds, the ordered alloys and interface energies are unchecked. So these values are this method's, and aren't known to be a real contact's.", "properties": {}}, "notes": ["with one cell, the barrier is that of the arrangement found, and another search could give a different one", "every interface is clean and at 0 K; the search lets the outer 3 to 4 Å of each crystal mix, which for a reactive metal can take up most or all of the contact, as that may be only 11 Å thick", "the search is short and can miss the lowest arrangement, and the barriers have no image lowering or band bending", "the k-mesh is shifted to leave out the zone's centre, so states at a band's very edge aren't sampled; a negative barrier means that the Fermi level lies in the band, and its size is rough", "VASP supplied the band edges' small steps from the k-mesh to the true extrema, and the spin–orbit shift", "the two mixed elements' chemical potentials differ as the energies of formation of InP and AlP do, or as nearly as the contact allows", "InAlP₂ is an ordered crystal, which stands for the alloy with equal parts"], "caution": "Some of these results are doubtful; see the notes after them.", "electron_barrier_eV": 1.36, "hole_barrier_eV": 0.87, "hse06_band_gap_eV": 2.23, "interface_energy_J_per_m2": 0.46, "interface_energy_with_no_reservoir_J_per_m2": 0.46, "values_are": "means over the cells", "cells_without_a_result": 0, "barrier_standard_error_eV": 0.14, "barrier_standard_error_is": "from the 0.14 eV by which such a contact's cells usually scatter", "chemical_potentials_against_the_elements_eV": {"In": -0.03, "Al": -0.76, "P": -0.7, "Bi": -0.03}, "cells": [{"contact_face": "(110)", "contact_strains_percent": [4.3, -2.0], "area_angstrom2": 112.7, "formula": "Al28Bi29In60P56", "electron_barrier_eV": 1.36, "hole_barrier_eV": 0.87, "interface_energy_J_per_m2": 0.46, "k_mesh": [4, 2, 1], "largest_force_eV_per_angstrom": 0.052, "relaxation_settled": true, "thickest_mixed_layer_angstrom": 1.2, "contact_atoms": 53, "contact_atoms_over_3.6_angstrom_from_the_semiconductors": 37, "structure_from_the_learned_potential": {"lattice_angstrom": [[4.012, 8.024, 0.0], [-12.035, 4.012, 0.0], [3.473, 1.535, 40.646]], "species": ["In", "In", "In", "In", "In", "In", "Bi", "Bi", "Bi", "Bi", "Bi", "Bi", "In", "In", "In", "In", "In", "In", "In", "P", "P", "P", "P", "P", "P", "P", "Al", "Al", "Al", "Al", "Al", "Al", "Al", "P", "P", "P", "P", "P", "P", "P", "In", "In", "In", "In", "In", "In", "In", "P", "P", "P", "P", "P", "P", "P", "Al", "Al", "Al", "Al", "Al", "Al", "Al", "P", "P", "P", "P", "P", "P", "P", "In", "In", "In", "In", "In", "In", "In", "P", "P", "P", "P", "P", "P", "P", "Al", "Al", "Al", "Al", "Al", "Al", "Al", "P", "P", "P", "P", "P", "P", "P", "In", "In", "In", "In", "In", "In", "In", "P", "P", "P", "P", "P", "P", "P", "Al", "Al", "Al", "Al", "Al", "Al", "Al", "P", "P", "P", "P", "P", "P", "P", "In", "In", "In", "In", "In", "In", "In", "Bi", "Bi", "Bi", "Bi", "Bi", "In", "In", "In", "In", "In", "In", "In", "Bi", "Bi", "Bi", "Bi", "Bi", "Bi", "In", "In", "In", "In", "In", "In", "Bi", "Bi", "Bi", "Bi", "Bi", "Bi", "In", "In", "In", "In", "In", "In", "Bi", "Bi", "Bi", "Bi", "Bi", "Bi"], "cartesian_positions_angstrom": [[-5.056, 3.111, -13.812], [-6.198, 6.388, -13.768], [0.773, 1.445, -13.357], [-7.343, 9.906, -13.418], [-0.083, 4.454, -13.412], [0.494, 8.678, -13.72], [-2.366, 8.091, -11.959], [-2.572, 4.157, -11.932], [-9.595, 7.599, -11.866], [-7.133, 4.087, -11.974], [2.675, 7.913, -11.866], [-5.408, 8.326, -11.589], [-1.907, 2.122, -9.939], [2.035, 5.743, -9.884], [-2.058, 10.089, -9.856], [-6.042, 5.939, -9.867], [-10.016, 5.518, -9.833], [-5.991, 10.66, -9.778], [-2.072, 6.119, -9.817], [-3.975, 2.023, -8.381], [0.006, 6.02, -8.35], [-8.012, 10.012, -8.292], [-8.023, 6.016, -8.255], [0.02, 2.012, -8.286], [-4.011, 10.073, -8.222], [-4.05, 6.005, -8.247], [0.001, 8.047, -7.045], [3.962, 8.021, -6.997], [-3.987, 3.99, -6.996], [-8.011, 8.025, -6.993], [0.019, 4.016, -7.009], [-4.037, 8.039, -6.985], [-7.988, 4.037, -6.936], [-10.049, 4.015, -5.698], [2.013, 4.019, -5.697], [-5.975, 4.006, -5.669], [-6.022, 8.025, -5.677], [1.973, 8.027, -5.695], [-1.982, 4.01, -5.702], [-1.999, 8.018, -5.721], [-6.018, 10.03, -4.14], [-10.03, 6.018, -4.14], [-2.006, 10.03, -4.14], [-6.018, 6.018, -4.14], [2.006, 6.018, -4.14], [-2.006, 2.006, -4.14], [-2.006, 6.018, -4.14], [-4.012, 10.03, -2.588], [-8.024, 6.018, -2.588], [-4.012, 2.006, -2.588], [-4.012, 6.018, -2.588], [-8.024, 10.03, -2.588], [0.0, 2.006, -2.588], [0.0, 6.018, -2.588], [-8.024, 4.012, -1.294], [-8.024, 8.024, -1.294], [-4.012, 4.012, -1.294], [-4.012, 8.024, -1.294], [0.0, 0.0, -1.294], [0.0, 4.012, -1.294], [0.0, 8.024, -1.294], [-10.03, 4.012, 0.0], [2.006, 4.012, 0.0], [-6.018, 4.012, 0.0], [-6.018, 8.024, 0.0], [2.006, 8.024, 0.0], [-2.006, 4.012, 0.0], [-2.006, 8.024, 0.0], [-6.018, 10.03, 1.552], [-10.03, 6.018, 1.552], [-2.006, 10.03, 1.552], [-6.018, 6.018, 1.552], [2.006, 6.018, 1.552], [-2.006, 2.006, 1.552], [-2.006, 6.018, 1.552], [-4.012, 10.03, 3.104], [-8.024, 6.018, 3.104], [-4.012, 2.006, 3.104], [-4.012, 6.018, 3.104], [-8.024, 10.03, 3.104], [0.0, 2.006, 3.104], [0.0, 6.018, 3.104], [-8.024, 4.012, 4.398], [-8.024, 8.024, 4.398], [-4.012, 4.012, 4.398], [-4.012, 8.024, 4.398], [0.0, 0.0, 4.398], [0.0, 4.012, 4.398], [0.0, 8.024, 4.398], [-10.029, 3.997, 5.696], [2.005, 4.01, 5.69], [-6.021, 4.001, 5.689], [-6.017, 8.026, 5.695], [2.007, 8.005, 5.692], [-2.002, 3.999, 5.682], [-2.006, 8.033, 5.698], [-2.01, 1.994, 7.238], [-1.999, 6.009, 7.229], [-10.042, 6.013, 7.238], [-6.026, 6.011, 7.238], [2.005, 6.006, 7.263], [-6.011, 10.023, 7.273], [-6.033, 2.014, 7.273], [-4.009, 5.969, 8.764], [-8.037, 6.038, 8.787], [-4.0, 2.011, 8.8], [-0.007, 1.974, 8.795], [-0.011, 6.006, 8.802], [-8.027, 10.013, 8.829], [-4.018, 10.028, 8.847], [-0.032, 3.98, 10.079], [-3.989, 7.946, 10.075], [-0.016, 8.034, 10.088], [-8.04, 4.066, 10.112], [-4.007, 4.004, 10.123], [-8.02, 12.016, 10.125], [-8.009, 8.009, 10.135], [1.962, 3.999, 11.381], [-6.024, 3.978, 11.393], [-5.972, 7.975, 11.386], [-1.994, 7.979, 11.384], [-10.049, 4.023, 11.442], [1.985, 8.017, 11.399], [-1.994, 4.026, 11.444], [-5.422, 9.998, 12.897], [-2.571, 9.973, 12.892], [-5.914, 5.96, 12.965], [1.814, 5.996, 12.963], [-10.313, 6.053, 12.989], [-2.082, 1.996, 12.98], [-1.59, 6.044, 13.02], [-7.752, 9.425, 14.673], [-8.07, 6.037, 14.95], [-3.699, 5.866, 15.025], [-4.562, 2.069, 14.999], [-0.256, 1.952, 15.21], [0.376, 7.236, 15.248], [-10.068, 3.712, 15.918], [-6.784, 3.672, 16.448], [-2.53, 8.133, 16.514], [-1.67, 4.232, 16.572], [2.779, 6.811, 16.981], [-7.071, 7.764, 17.294], [-4.635, 9.666, 18.013], [-3.439, 2.734, 18.456], [2.106, 3.998, 18.376], [-11.205, 4.079, 18.877], [-5.495, 5.298, 18.666], [-0.412, 6.533, 18.233], [-7.934, 6.624, 20.234], [-2.419, 8.258, 19.972], [-1.388, 1.483, 20.251], [-8.71, 9.93, 20.258], [-7.238, 3.345, 20.193], [-1.867, 4.666, 20.209], [-4.043, 6.259, 21.658], [1.012, 7.387, 21.683], [-9.485, 4.562, 21.822], [-6.472, 8.624, 22.026], [-5.01, 2.325, 22.145], [0.215, 3.366, 22.118], [-7.366, 3.393, 23.752], [-1.976, 4.889, 23.561], [-8.92, 10.033, 23.415], [-7.818, 6.511, 23.674], [-2.548, 8.135, 23.52], [-1.48, 1.293, 23.619], [-3.612, 2.838, 25.046], [2.092, 3.877, 25.206], [-4.882, 9.251, 25.2], [-5.866, 5.32, 25.741], [-0.355, 6.938, 25.246], [-11.385, 3.803, 25.275]]}, "structure_relaxed_in_r2scan": {"lattice_angstrom": [[4.012, 8.024, 0.0], [-12.035, 4.012, 0.0], [3.542, 1.621, 40.752]], "species": ["In", "In", "In", "In", "In", "In", "Bi", "Bi", "Bi", "Bi", "Bi", "Bi", "In", "In", "In", "In", "In", "In", "In", "P", "P", "P", "P", "P", "P", "P", "Al", "Al", "Al", "Al", "Al", "Al", "Al", "P", "P", "P", "P", "P", "P", "P", "In", "In", "In", "In", "In", "In", "In", "P", "P", "P", "P", "P", "P", "P", "Al", "Al", "Al", "Al", "Al", "Al", "Al", "P", "P", "P", "P", "P", "P", "P", "In", "In", "In", "In", "In", "In", "In", "P", "P", "P", "P", "P", "P", "P", "Al", "Al", "Al", "Al", "Al", "Al", "Al", "P", "P", "P", "P", "P", "P", "P", "In", "In", "In", "In", "In", "In", "In", "P", "P", "P", "P", "P", "P", "P", "Al", "Al", "Al", "Al", "Al", "Al", "Al", "P", "P", "P", "P", "P", "P", "P", "In", "In", "In", "In", "In", "In", "In", "Bi", "Bi", "Bi", "Bi", "Bi", "In", "In", "In", "In", "In", "In", "In", "Bi", "Bi", "Bi", "Bi", "Bi", "Bi", "In", "In", "In", "In", "In", "In", "Bi", "Bi", "Bi", "Bi", "Bi", "Bi", "In", "In", "In", "In", "In", "In", "Bi", "Bi", "Bi", "Bi", "Bi", "Bi"], "cartesian_positions_angstrom": [[-4.807, 3.308, -13.577], [-6.201, 6.369, -13.807], [0.731, 1.389, -13.368], [-7.413, 9.829, -13.665], [0.007, 4.463, -13.517], [0.332, 8.683, -13.793], [-2.427, 8.059, -11.95], [-2.392, 4.172, -11.868], [-9.556, 7.587, -11.902], [-7.114, 4.062, -11.906], [2.552, 7.863, -11.926], [-5.463, 8.359, -11.603], [-1.91, 2.019, -9.931], [2.041, 5.718, -9.88], [-2.047, 10.055, -9.843], [-6.061, 5.986, -9.876], [-10.02, 5.501, -9.815], [-5.987, 10.669, -9.777], [-2.062, 6.144, -9.753], [-3.972, 2.008, -8.378], [0.027, 6.021, -8.338], [-8.009, 10.01, -8.3], [-8.028, 6.024, -8.252], [0.016, 2.011, -8.286], [-4.013, 10.062, -8.229], [-4.076, 6.006, -8.254], [0.004, 8.042, -7.028], [3.965, 8.017, -6.996], [-3.992, 3.984, -7.002], [-8.014, 8.028, -6.986], [0.011, 4.012, -7.001], [-4.043, 8.034, -6.977], [-7.985, 4.032, -6.944], [-10.044, 4.013, -5.703], [2.007, 4.02, -5.694], [-5.978, 4.006, -5.673], [-6.027, 8.025, -5.672], [1.978, 8.027, -5.69], [-1.993, 4.011, -5.702], [-2.005, 8.019, -5.717], [-6.018, 10.03, -4.14], [-10.03, 6.018, -4.14], [-2.006, 10.03, -4.14], [-6.018, 6.018, -4.14], [2.006, 6.018, -4.14], [-2.006, 2.006, -4.14], [-2.006, 6.018, -4.14], [-4.012, 10.03, -2.588], [-8.024, 6.018, -2.588], [-4.012, 2.006, -2.588], [-4.012, 6.018, -2.588], [-8.024, 10.03, -2.588], [0.0, 2.006, -2.588], [0.0, 6.018, -2.588], [-8.024, 4.012, -1.294], [-8.024, 8.024, -1.294], [-4.012, 4.012, -1.294], [-4.012, 8.024, -1.294], [0.0, 0.0, -1.294], [0.0, 4.012, -1.294], [0.0, 8.024, -1.294], [-10.03, 4.012, 0.0], [2.006, 4.012, 0.0], [-6.018, 4.012, 0.0], [-6.018, 8.024, 0.0], [2.006, 8.024, 0.0], [-2.006, 4.012, 0.0], [-2.006, 8.024, 0.0], [-6.018, 10.03, 1.552], [-10.03, 6.018, 1.552], [-2.006, 10.03, 1.552], [-6.018, 6.018, 1.552], [2.006, 6.018, 1.552], [-2.006, 2.006, 1.552], [-2.006, 6.018, 1.552], [-4.012, 10.03, 3.104], [-8.024, 6.018, 3.104], [-4.012, 2.006, 3.104], [-4.012, 6.018, 3.104], [-8.024, 10.03, 3.104], [0.0, 2.006, 3.104], [0.0, 6.018, 3.104], [-8.024, 4.012, 4.398], [-8.024, 8.024, 4.398], [-4.012, 4.012, 4.398], [-4.012, 8.024, 4.398], [0.0, 0.0, 4.398], [0.0, 4.012, 4.398], [0.0, 8.024, 4.398], [-10.029, 3.997, 5.698], [2.004, 4.007, 5.694], [-6.023, 4.004, 5.692], [-6.018, 8.026, 5.698], [2.006, 8.003, 5.693], [-2.003, 4.002, 5.684], [-2.008, 8.029, 5.7], [-2.007, 1.991, 7.226], [-2.002, 6.007, 7.227], [-10.038, 6.008, 7.237], [-6.029, 6.011, 7.236], [2.003, 6.002, 7.258], [-6.01, 10.021, 7.268], [-6.041, 2.011, 7.263], [-4.013, 5.971, 8.763], [-8.037, 6.034, 8.787], [-4.003, 2.006, 8.778], [-0.01, 1.957, 8.784], [-0.013, 6.004, 8.798], [-8.027, 10.007, 8.82], [-4.019, 10.027, 8.846], [-0.027, 3.966, 10.051], [-3.999, 7.946, 10.069], [-0.018, 8.036, 10.071], [-8.046, 4.062, 10.111], [-4.016, 3.993, 10.096], [-8.024, 12.004, 10.119], [-8.004, 8.008, 10.125], [1.96, 3.993, 11.366], [-6.022, 3.956, 11.377], [-5.975, 7.987, 11.394], [-2.0, 8.006, 11.37], [-10.056, 4.009, 11.44], [1.971, 8.02, 11.391], [-1.995, 4.001, 11.402], [-5.436, 10.0, 12.925], [-2.577, 9.981, 12.914], [-5.904, 5.951, 12.922], [1.796, 5.989, 12.922], [-10.296, 6.051, 12.966], [-2.092, 1.994, 12.968], [-1.648, 6.027, 12.939], [-7.832, 9.442, 14.655], [-8.051, 5.931, 14.919], [-3.682, 5.806, 14.998], [-4.554, 2.085, 14.998], [-0.253, 1.986, 15.19], [0.304, 7.17, 15.244], [-10.049, 3.634, 15.838], [-6.776, 3.595, 16.56], [-2.6, 8.141, 16.499], [-1.652, 4.218, 16.686], [2.807, 7.125, 16.861], [-7.15, 7.692, 17.248], [-4.8, 9.616, 17.974], [-3.453, 2.712, 18.536], [2.097, 4.015, 18.33], [-11.121, 4.292, 18.805], [-5.525, 5.36, 18.756], [-0.465, 6.62, 18.309], [-8.07, 6.673, 20.291], [-2.617, 8.225, 20.01], [-1.349, 1.509, 20.339], [-8.623, 10.039, 20.084], [-7.191, 3.3, 20.28], [-1.916, 4.72, 20.26], [-4.086, 6.094, 21.824], [1.149, 7.233, 21.708], [-9.448, 4.517, 21.94], [-6.428, 8.739, 21.882], [-4.878, 2.354, 22.256], [0.194, 3.54, 22.13], [-7.281, 3.389, 23.803], [-1.932, 4.847, 23.844], [-8.731, 10.051, 23.44], [-7.816, 6.62, 23.62], [-2.477, 8.105, 23.444], [-1.419, 1.292, 23.593], [-3.616, 2.635, 25.124], [2.16, 3.973, 25.304], [-4.825, 9.052, 25.147], [-5.827, 5.536, 25.659], [-0.286, 7.114, 25.275], [-11.246, 3.979, 25.293]]}}], "notes_on_the_results": {"notes": ["along (001) this ordered alloy is a stack of pure planes, and the search tried only three of each face's four endings, so which parent compound's layer meets the contact, and a surplus of up to a plane, may come from that limit or from only a slight preference"]}, "run_times": ["structure search with the learned potential PET-MAD (173 atoms): 756 s on 16 vCPUs (AMD EPYC).", "r²SCAN relaxation in our DFT code (173 atoms): 303 s on 16 vCPUs (AMD EPYC).", "r²SCAN single point in our DFT code (173 atoms): 152 s on 60 vCPUs (AMD EPYC)."]}